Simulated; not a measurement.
{"formula": "Na2CeNpCl8", "space_group": "P-1", "property": "Mössbauer parameters", "of": {"nucleus": "237Np"}, "method": {"name": "r²SCAN", "program": "dft", "known_error": "In our tests its isomer shifts missed 6 measured ones by 6 mm/s on average, of a range of 92."}, "notes": ["The parameters are for atoms at rest. They are calculated with harder PAW data than usual. Velocities are for the γ ray of 59.54 keV. They are calculated without the U, on the structure and in the magnetic order that r²SCAN+U gave. The coupling is eQVzz, for the ground level's tabulated quadrupole moment Q of +3886 mb (Stone, IAEA, INDC(NDS)-0833, 2021).", "The isomer shift is against NpAl₂, from the density at the nucleus by a straight line that is fitted to the measured shifts of 6 sites. So few sites, of which only one is in a metal, make the known error itself unsure. The one of Np(VI) was missed by 16 mm/s when it was left out of the fit. We haven't compared this nucleus's calculated couplings with measured ones.", "Spin–orbit coupling is left out, which can move the gradients at and beside Ce and Np. In our tests it moved some heavy elements' by next to nothing, and Bi's in Bi₂Se₃ by over half.", "The gradients are those of the magnetic state, whose order, uneven filling of the orbitals or slight distortion can give a site a gradient or an asymmetry that the structure's symmetry forbids.", "The remaining notes are on the crystal's structure and ground state.", "The ground state's moments on neptunium are the spins alone, without the orbital moments that spin–orbit coupling brings. The real moments on neptunium, and their order, may be quite different, or they may vanish.", "In our tests on UO₂, CeO₂ and CeF₃, the gap in r²SCAN+U was about 1 to 3 eV too narrow (against the measured gaps in Chen and Kaltsoyannis, J. Phys. Chem. C 126, 11426, 2022; Lukens et al., Chemical Science, 2023; and Itoh et al., Journal of Luminescence, 2009).", "With spin–orbit coupling a gap in r²SCAN+U is usually too narrow, so it needn't be nearer the real one than the gap without.", "r²SCAN+U can choose the wrong magnetic order, or give one to a crystal that really has none."], "caution": "The crystal's structure or ground state is in some doubt; see the notes after the results.", "values": {"sites": {"Np": {"isomer_shift_mm_per_s": 30, "quadrupole_coupling_mm_per_s": null}}}, "structure": {"cell": {"a": 6.358, "b": 6.531, "c": 8.589, "alpha": 90.54, "beta": 90.58, "gamma": 91.99}, "sites": [["Na", "2i", 0.4992, 0.4986, 0.7491], ["Ce", "1a", 0, 0, 0], ["Np", "1b", 0, 0, 0.5], ["Cl", "2i", 0.2198, 0.8331, 0.7488], ["Cl", "2i", 0.2247, 0.8389, 0.2521], ["Cl", "2i", 0.2724, 0.328, 0.4958], ["Cl", "2i", 0.2738, 0.3278, 0.9984]], "relaxed_in": "r²SCAN+U (U = 1 eV on Ce and 1 eV on Np)", "starting_structure": "a calculated one from the Alexandria database"}, "ground_state": {"method": "r²SCAN+U", "program": "dft", "energy_above_hull_meV_per_atom": 61, "magnetic_order": "ferromagnetic", "kind_of_order_is_decided_in_this_method": false}, "notes_on_the_results": {"notes": ["At Np the calculation gives a quadrupole coupling eQVzz of +49.27 mm/s, from Vzz = +25.2 at 88° to its shortest bond (to Cl) and η = 0.86, with Vzz in 10²¹ V/m².", "No quadrupole coupling is given as a value, since the f shell may be partly filled, and this calculation can't be relied on for which of its orbitals are filled.", "No hyperfine field is given, since at Np it usually comes mostly from the 5f electrons' orbital moment, which needs spin–orbit coupling.", "The remaining notes are on the crystal's structure and ground state.", "The magnetic order is undecided, since the lowest states are too close to rank with confidence.", "The magnetic order is in doubt, since the runs that ranked the orders may have filled the orbitals differently.", "The electrons with a U may settle in several states, and this is the lowest that a search found in this cell. An order of f orbitals can distort a crystal far more here than it really does."]}, "run_times": {"this_property": ["r²SCAN single point, 2 runs (12 atoms, spin-polarised): 35 s (36 k-points) and 87 s (108 k-points) on 16 vCPUs (Intel Xeon).", "r²SCAN single point with electric field gradients (12 atoms, 108 k-points, spin-polarised, 800 eV cutoff): 7.2 min on 16 vCPUs (Intel Xeon).", "Together these used 2.4 vCPU-hours."]}}